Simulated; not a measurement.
{"formula": "CuSi64", "space_group": "R-3m", "property": "electric field gradients and quadrupole couplings", "method": {"name": "r²SCAN", "program": "dft", "known_error": "In our tests on 74 crystals, 83 quadrupole couplings of various elements lay typically 10% from the measured ones, and within 25% four times in five, though small ones can be far off."}, "notes": ["The gradients are for atoms at rest. Vzz is the tensor's principal value of largest size. A coupling is the size of eQVzz/h, for the isotope's tabulated quadrupole moment Q (Stone, IAEA, INDC(NDS)-0833, 2021). A site's number counts its element's sites in the structure's order."], "caution": "Some of these results are doubtful; see the notes after them.", "values": {"sites": {"Cu": {"Vzz_1e21_V_per_m2": 7.18, "asymmetry": 0.0, "Vzz_axis": "along c", "isotope": "63Cu", "quadrupole_coupling_size_MHz": 38.2, "highest_NQR_line_MHz": 19.1}, "Si1": {"Vzz_1e21_V_per_m2": -0.02}, "Si2": {"Vzz_1e21_V_per_m2": 0.12, "asymmetry": 0.0}, "Si3": {"Vzz_1e21_V_per_m2": 0.05, "asymmetry": 0.75}, "Si4": {"Vzz_1e21_V_per_m2": 0.05, "asymmetry": 0.9}, "Si5": {"Vzz_1e21_V_per_m2": 0.41, "asymmetry": 0.7}, "Si6": {"Vzz_1e21_V_per_m2": -2.04, "asymmetry": 0.14}, "Si7": {"Vzz_1e21_V_per_m2": 1.31, "asymmetry": 0.25}, "Si8": {"Vzz_1e21_V_per_m2": 0.24, "asymmetry": 0.41}, "Si9": {"Vzz_1e21_V_per_m2": -0.08, "asymmetry": 0.85}, "Si10": {"Vzz_1e21_V_per_m2": 0.17, "asymmetry": 0.65}}}, "structure": {"cell": {"a": 15.425, "c": 18.892}, "sites": [["Cu", "3a", 0, 0, 0], ["Si", "6c", 0, 0, 0.186], ["Si", "6c", 0, 0, 0.3113], ["Si", "18h", 0.0831, 0.9169, 0.3538], ["Si", "18h", 0.083, 0.917, 0.4787], ["Si", "18h", 0.0839, 0.9161, 0.8535], ["Si", "18h", 0.0867, 0.9133, 0.9783], ["Si", "18h", 0.1649, 0.8351, 0.6434], ["Si", "18h", 0.1665, 0.8335, 0.5189], ["Si", "36i", 0.0003, 0.2505, 0.8119], ["Si", "36i", 0.0004, 0.2501, 0.3128]], "relaxed_in": "r²SCAN", "starting_structure": "a calculated one from the Open Quantum Materials Database"}, "ground_state": {"method": "r²SCAN", "program": "dft", "energy_above_hull_meV_per_atom": 30, "magnetic_order": "none"}, "notes_on_the_results": {"notes": ["By Löwdin's projections, Cu's d orbitals hold 9.74 electrons, and dxy + dx²−y² − (dxz + dyz)/2 − dz² is −0.12, with z along the axis of Vzz. These counts move charge from anions to cations, so they compare only between sites with like neighbours, and to about 0.03 electron. A positive imbalance makes Vzz more positive, but uneven p orbitals, which aren't counted, often outweigh it.", "At Si1, Si2, Si3, Si4, Si5, Si6, Si7, Si8, Si9 and Si10, a coarser mesh of k-points may change the gradient by up to a quarter, or by 0.04 × 10²¹ V/m² where it is small.", "At Si1 the asymmetry comes out as 0.00. Only Vzz is given as a value, and it shows only that the gradient is near zero, since in a metal so small a one may be mostly the k-mesh's noise.", "Where the asymmetry is near 1, Vzz's sign and axis say little.", "The remaining notes are on the crystal's structure and ground state.", "The ground state's Fermi level lies about 0.2 eV above a gap of about 0.6 eV, with 1 electron between them for every 65 atoms."]}, "run_times": {"this_property": ["r²SCAN single point with electric field gradients, 2 runs (65 atoms): 29 s (54 k-points) and 33 s (108 k-points) on 16 vCPUs (AMD EPYC).", "r²SCAN single point (65 atoms, 196 k-points): 89 s on 16 vCPUs (AMD EPYC).", "Together these used 40 vCPU-minutes."]}}